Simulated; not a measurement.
{"formula": "Mg4TiPt5", "space_group": "P4/mmm", "property": "plasma frequency and Fermi velocity", "method": {"name": "r²SCAN", "program": "The DFT code and BoltzTraP2 26.3.1", "known_error": "In our tests on 28 metals, its plasma frequencies missed the measured ones by 13% in the median and were mostly too high, most of all in the magnets Fe and FeSn, at 1.7 and 2.6 times the measured."}, "notes": ["BoltzTraP2 interpolated the bands from 867 irreducible k-points. The sums over the Fermi surface are at 300 K, without spin–orbit coupling. The plasma frequency is Drude's, unscreened. All electrons are taken to have one mean free path λ, which isn't calculated. Correlations that make electrons heavier are left out.", "These are the figures of the magnetic order that is given, and can change much with that order.", "The remaining notes are on the crystal's structure and ground state.", "r²SCAN can give a metal moments that are too large, or that the real one lacks, and can choose the wrong order."], "caution": "The crystal's structure or ground state is in some doubt; see the notes after the results.", "values": {"plasma_frequency_eV": 5.32, "rms_fermi_velocity_1e5_m_per_s": 6.63, "resistivity_times_mean_free_path_1e-16_ohm_m2": 13.0, "lowest_plasma_frequency_eV": 4.99, "highest_plasma_frequency_eV": 5.91, "resistivity_times_mean_free_path_along_best_axis_1e-16_ohm_m2": 10.9, "resistivity_times_mean_free_path_along_worst_axis_1e-16_ohm_m2": 14.3, "spin_polarisation_of_current_percent": -4}, "structure": {"cell": {"a": 2.947, "c": 17.837}, "sites": [["Mg", "2g", 0, 0, 0.2035], ["Mg", "2g", 0, 0, 0.401], ["Ti", "1a", 0, 0, 0], ["Pt", "1d", 0.5, 0.5, 0.5], ["Pt", "2h", 0.5, 0.5, 0.0984], ["Pt", "2h", 0.5, 0.5, 0.3016]], "relaxed_in": "r²SCAN", "starting_structure": "a calculated one from the Alexandria database"}, "ground_state": {"method": "r²SCAN", "program": "dft", "energy_above_hull_meV_per_atom": 9, "magnetic_order": "ferromagnetic", "kind_of_order_is_decided_in_this_method": false}, "notes_on_the_results": {"notes": ["The plasma frequency is 4.99 eV in the ab plane and 5.91 along c, with a root mean square of 5.32.", "The resistivity times λ is 14.3 × 10⁻¹⁶ Ω m² in the ab plane and 10.9 along c, with a harmonic mean of 13.0.", "The mean plasma frequency is 3.69 eV for the majority spin and 3.83 eV for the minority spin, which add in squares. In these sums the two spins have 0.21 and 0.17 states per eV and atom, with root-mean-square velocities of 6.19 and 7.15 × 10⁵ m/s. With one relaxation time, the current's spin polarisation is 4%, in favour of the minority spin.", "The remaining notes are on the crystal's structure and ground state.", "The magnetic order is undecided, since the lowest states are too close to rank with confidence."]}, "run_times": {"this_property": ["r²SCAN single point with band energies, 8 runs (10 atoms, 576 k-points, spin-polarised): from 15 s (bands at 63 k-points) to 30 s (bands at 320 k-points) on 16 vCPUs (AMD EPYC), summing to 3.3 min.", "BoltzTraP2, band interpolation and Boltzmann transport, 4 runs (10 atoms): from 25 s (22 bands, 63 irreducible k-points) to 46 s (23 bands, 867 irreducible k-points) on 4 vCPUs (AMD EPYC), summing to 2.4 min.", "Together these used 62 vCPU-minutes."]}}